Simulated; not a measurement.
{"formula": "Ca(OH)Cl", "space_group": "P6_3mc", "property": "Pockels effect", "method": {"name": "r²SCAN perturbation theory for χ⁽²⁾, the Raman tensors, the Born charges and the vibrations at Γ, in a clamped cell at 0 K and at low optical frequency", "program": "The DFT code, with our own scripts for combining those by Veithen, Gonze and Ghosez's formula", "known_error": "In our tests on ten bulk crystals with gaps over 1.5 eV in r²SCAN, a main entry was typically 16% from the measured one and 0.6 to 1.3 times it, but three or four times off against films of AlN and GaN, and other entries were rougher."}, "notes": ["r is in Voigt's notation, with x along a and z along c. Symmetry gives the entries that aren't listed, and all change sign in the inverted crystal.", "Each largest value is over all polarisations of the light and directions of the field. The field's sense, which isn't given, is the one that makes r positive, and its parts' signs follow that.", "A field E changes the refractive index n by −n³rE/2.", "The groups that contain hydrogen are held in one orientation here. In a real crystal such groups often turn or are disordered, which can average their share of the effect away.", "The remaining notes are on the crystal's structure and ground state.", "The gap in r²SCAN is typically 20 to 30% too narrow, by our tests."], "values": {"largest_r_pm_per_V": 3.15, "largest_n3r_pm_per_V": 14.2, "largest_n3r_over_the_permittivity_along_the_field_pm_per_V": 2.3, "of_the_largest_r": {"light_polarised": "along c", "field": "along c", "electrons_part_pm_per_V": 0.6, "ions_part_pm_per_V": 2.55, "clamped_permittivity_along_the_field": 6.16, "vibrations_that_give_most": [{"frequency_cm-1": 204, "part_pm_per_V": 2.62, "kinetic_energy": "53% on Cl and 47% on Ca"}]}, "r_pm_per_V": {"r33": -3.15, "r51": -0.17, "r13": 0.16}, "electrons_parts_pm_per_V": {"r33": -0.6, "r51": -0.06, "r13": -0.06}, "ions_parts_pm_per_V": {"r33": -2.55, "r51": -0.12, "r13": 0.22}, "refractive_indices_for_light_polarised": {"across c": 1.669, "along c": 1.651}}, "structure": {"cell": {"a": 3.866, "c": 9.81}, "sites": [["Ca", "2b", "1/3", "2/3", 0], ["O", "2a", 0, 0, 0.0667], ["H", "2a", 0, 0, 0.1652], ["Cl", "2b", "1/3", "2/3", 0.3164]], "relaxed_in": "r²SCAN", "starting_structure": "a calculated one from the Materials Project"}, "ground_state": {"method": "r²SCAN", "program": "dft", "energy_above_hull_meV_per_atom": 0, "magnetic_order": "none"}, "notes_on_the_results": {"notes": ["The electrons' response keeps r²SCAN's own gap, which is about 6.1 eV on its k-mesh, though a mesh can miss the band edges. The cell is clamped, as above its acoustic resonances, so the part that a piezoelectric strain adds is left out.", "The product n³r is largest for about the same light and field as r.", "The ratio of n³r to the clamped permittivity along the field is largest for about the same light and field as r."]}, "run_times": {"this_property": ["r²SCAN DFPT Raman tensors and χ⁽²⁾ with their ground state (8 atoms, 32 k-points, 192-point k-mesh for the density and further k-points of its own for the field's response): 15 s on 16 vCPUs (AMD EPYC).", "r²SCAN DFPT Γ-point phonons, permittivity and Born charges with their ground state (8 atoms, 108 k-points, further k-points of its own for the field's response): 23 s on 4 vCPUs (AMD EPYC).", "Together these used 5.5 vCPU-minutes."]}}